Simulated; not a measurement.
{"formula": "Rb3LaU2Se6", "space_group": "C2/m", "property": "magnetic ground state among collinear orders", "method": {"name": "r²SCAN+rVV10", "program": "dft", "known_error": "On compounds of Ce, Yb and the actinides in our tests, it told rightly whether a magnet has a net moment or is an antiferromagnet in 29 of 41, and gave moments to 30 of 43 that have no magnetic order. Its competing phases and elements may have used any of our builds. Put on one zero, their energies agreed within 0.13 meV per atom in nine of ten, but about one magnetic run in fifty ended in another state."}, "notes": ["The moments are spins alone, and a site's is that within a sphere whose radius is about 0.4 of its atom's shortest bond.", "The values with spin–orbit coupling rest on a further run, with no atom moved and the spins started along c. All the others leave it out. A small change in an actinide's spin doesn't show that the coupling matters little.", "A partly filled 5f shell has several states in r²SCAN, and a calculation can end in one that is up to 0.1 eV per atom above the lowest, with another gap and another ranking of the magnetic orders.", "The moments on uranium are the spins alone, without the orbital moment, which opposes the spin and is usually as large or larger. The real moments on uranium, and their order, may be quite different, or they may vanish.", "r²SCAN puts the filled 5f levels of uranium too high and the empty ones too low, so the real gap may be much wider than r²SCAN's.", "The ground state's two gaps alone don't show whether spin–orbit coupling has inverted the bands.", "With spin–orbit coupling a gap in r²SCAN+rVV10 is usually too narrow, unless the bands are inverted, so it needn't be nearer the real one than the gap without."], "caution": "Some of these results are doubtful; see the notes after them.", "values": {"magnetic_order": "ferromagnetic", "kind_of_order_is_decided_in_this_method": false, "net_moment_μB_per_formula_unit": 6.0, "magnetisation_T": 0.18, "site_moments_μB": {"La": 0.05, "U": 2.68}, "with_spin_orbit": {"sizes_of_spin_moments_μB": {"U": 2.54}, "net_spin_moment_μB_per_formula_unit": 5.78}, "without_it_on_the_same_k_points": {"sizes_of_spin_moments_μB": {"U": 2.68}, "net_spin_moment_μB_per_formula_unit": 6.0}, "list_of_orders_from_another_structure_or_filling": [{"order": "spins opposed in 1/3 of the U–U pairs at 4.37 Å and half at 8.28 Å", "energy_meV_per_magnetic_atom": -12.6}, {"order": "spins opposed in 2/3 of the U–U pairs at 4.37 Å and half at 8.28 Å", "energy_meV_per_magnetic_atom": -11.7}, {"order": "parallel spins", "energy_meV_per_magnetic_atom": 0}, {"order": "spins opposed in none of the U–U pairs at 4.37 Å and all at 8.28 Å", "energy_meV_per_magnetic_atom": 0.0}, {"order": "spins opposed in all of the U–U pairs at 4.37 Å and none at 8.28 Å", "energy_meV_per_magnetic_atom": 1.4}]}, "structure": {"cell": {"a": 7.562, "b": 13.094, "c": 8.3, "beta": 107.68}, "sites": [["Rb", "2a", 0, 0, 0], ["Rb", "4g", 0, 0.3348, 0], ["La", "2d", 0, 0.5, 0.5], ["U", "4h", 0, 0.1667, 0.5], ["Se", "4i", 0.2291, 0, 0.7032], ["Se", "8j", 0.2373, 0.3306, 0.7037]], "relaxed_in": "r²SCAN+rVV10", "starting_structure": "a calculated one from the Alexandria database"}, "ground_state": {"method": "r²SCAN+rVV10", "program": "dft", "energy_above_hull_meV_per_atom": 0}, "notes_on_the_results": {"notes": ["By their coarse meshes of k-points, the list's energies can be several meV off.", "The runs in the list of orders had another structure, spin state or filling of the orbitals than the ground state, so their energies don't measure the coupling of its spins.", "The magnetic order is undecided, since an order that lay near or below parallel spins in rougher runs has no final run on this structure. The values are for the lowest that has one.", "This is the lowest state found from 11 collinear starts. The list's distances and energies, per U, are from rougher runs with fewer k-points, on the structure to which parallel spins first relaxed. With the two compared states relaxed and with the full k-points, the best other state lies 8.4 meV per U higher. The list leaves out further states, from +1.7 up.", "Parallel spins gain 27 meV per U by a distortion that changes the crystal's symmetry, to which an opposed order led. Much of that gain may come from another filling of the f orbitals, and not from the atoms' moves.", "Another order, which lay 11.7 meV per U below parallel spins in the rougher runs, has no final run on this state's structure. So their lead may be smaller."]}}